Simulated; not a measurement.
{"formula": "GaSbTe2", "space_group": "R-3m", "property": "Bader charges", "method": {"name": "r²SCAN+rVV10, with Bader's analysis of the density", "program": "our DFT code", "known_error": "In our tests on over 100 crystals, our DFT code's and VASP's mean charges of an element differed by 0.01 e in the median, and by about 0.3 e at most, in perchlorates, where our DFT code's match a calculation with all the electrons."}, "notes": ["A Bader charge is not an oxidation state: in a salt it's usually smaller, and in an alloy it also counts how the atoms share the space.", "Our own script averages the atoms' charges, and gives any maximum of the density on a bond between two like atoms of a non-metal or metalloid to those atoms.", "Electrons between the atoms, as in an electride, count as an atom's unless the density has a maximum there.", "The values leave out spin–orbit coupling."], "caution": "The crystal's structure or ground state is in some doubt; see the notes after the results.", "values": {"mean_charges_e": {"Ga": 0.42, "Sb": 0.54, "Te": -0.48}, "mean_basin_volumes_Å3": {"Ga": 20.1, "Sb": 26.3, "Te": 34.4}}, "structure": {"cell": {"a": 4.338, "c": 21.203}, "sites": [["Ga", "3a", 0, 0, 0], ["Sb", "3b", 0, 0, 0.5], ["Te", "6c", 0, 0, 0.2525]], "relaxed_in": "r²SCAN+rVV10", "starting_structure": "a calculated one from the Alexandria database"}, "ground_state": {"method": "r²SCAN+rVV10", "program": "our DFT code", "energy_above_hull_meV_per_atom": 136, "magnetic_order": "none"}, "notes_on_the_results": {"notes": ["The remaining notes are on the crystal's structure and ground state.", "The ground state's bands, in r²SCAN+rVV10, touch or overlap only slightly, and that functional can close a real gap."]}, "run_times": {"this_property": ["Our DFT code, r²SCAN+rVV10 single point with Bader charges (4 atoms, 2,048 k-points): 17 s on 4 vCPUs (AMD EPYC)."]}}